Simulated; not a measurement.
{"formula": "Ba2SmCu3O6", "space_group": "P4/mmm", "property": "surface energy and work function", "of": {"face": "(1 0 0)", "terminations": ["Cu0.5O (out of Cu3O4), with Ba2SmO2 at 1.94 Å beneath it as cut", "Cu2.5O3 (out of Cu3O4), with Ba2SmO2 at 1.93 Å beneath it as cut"]}, "method": {"name": "r²SCAN on a slab", "program": "our DFT code", "known_error": "In our r²SCAN tests on four faces of Fe and Ni, work functions were 0.25 to 1.0 eV too low, and Fe's mean surface energy matched measurement; other magnets' are untested."}, "notes": ["The slab was started in the crystal's magnetic order, and no other was tried at the face.", "The surface stress is rough: in our test on one face of a metal, it went from 0.8 to 1.9 N/m with the mesh and the thickness.", "The moments are sizes, for each element's outermost atoms, however deep those lie. Each is within a sphere whose radius is about 0.4 of its atom's shortest bond, so a change in that bond at the face changes the value by that alone.", "The cut shares one plane's atoms unevenly between the two sides, and a face that ends in a whole plane can have very different values.", "The cut breaks 13.0 Ba–O (2.78 to 2.91 Å), 6.5 Cu–O (1.94 to 2.49 Å) and 4.3 Sm–O (2.44 Å) bonds per nm², for the two new faces together.", "The slab's two sides differ, so its energy and stress are their means, and any pair of numbers is in the order of the terminations.", "The slab is bare and stoichiometric. A learned potential (PET-OMat) chose its cut and starting positions, from which r²SCAN relaxed it, with its middle held. A reconstruction may have been missed, and no other thickness was tried.", "The remaining notes are on the crystal's structure and ground state.", "Sm is calculated as trivalent, with its 4f electrons held in the core, so their moment and levels are left out. Its PAW file is pslibrary's, regenerated with an added f projector that was set by agreement with VASP.", "r²SCAN can choose the wrong magnetic order, or give one to a crystal that really has none."], "caution": "The crystal's structure or ground state is in some doubt; see the notes after the results.", "structure": {"cell": {"a": 3.871, "c": 11.91}, "sites": [["Ba", "2g", 0, 0, 0.3079], ["Sm", "1a", 0, 0, 0], ["Cu", "1d", 0.5, 0.5, 0.5], ["Cu", "2h", 0.5, 0.5, 0.1403], ["O", "2h", 0.5, 0.5, 0.3491], ["O", "4i", 0, 0.5, 0.1254]], "relaxed_in": "r²SCAN", "starting_structure": "a calculated one from the Materials Project", "slab": {"atoms": 72, "thickness_A": 11.6, "surface_cell": {"a": 7.74, "b": 11.91, "gamma": 90.0}}}, "values": {"mean_surface_energy_J_per_m2": 1.12, "work_function_eV": [3.79, 5.12], "mean_tensile_surface_stress_averaged_over_directions_N_per_m": 1.1, "outer_atoms_move_out_from_slab_middle_A": [{"Cu": -0.34, "O": -0.44}, {"Cu": {"least": -0.08, "greatest": 0.06}, "O": {"least": -0.33, "greatest": -0.06}}], "moment_within_spheres_of_topmost_atoms_μB": [{"Cu": 0.21}, {"Cu": {"least": 0.01, "greatest": 0.44}}], "their_moment_within_spheres_in_the_crystal_μB": [{"Cu": 0.0}, {"Cu": {"least": 0, "greatest": 0.5}}]}, "ground_state": {"method": "r²SCAN", "program": "our DFT code", "energy_above_hull_meV_per_atom": 0, "magnetic_order_without_4f_moments": "antiferromagnetic"}, "notes_on_the_results": {"notes": ["The remaining notes are on the crystal's structure and ground state.", "Without a U, the gap in r²SCAN of a compound with moments on an open d shell can be several times too narrow."]}, "run_times": {"this_property": ["The learned potential PET-OMat, first guess at the structure, which DFT may not use (24 atoms): 13 s on 4 vCPUs (AMD EPYC).", "The learned potential PET-OMat, screening and relaxations of candidate slabs, 4 runs: from 73 s (at most 96 atoms, 1 face) to 4.0 min (at most 135 atoms, 1 face) on 16 vCPUs, summing to 9.4 min.", "Our DFT code, r²SCAN relaxation in a fixed cell, 4 runs (spin-polarised, cell with vacuum): from 87 s (24 atoms, 49 k-points, 5 steps) to 18 min (72 atoms, 20 k-points, 10 steps) on 16 vCPUs (Intel Xeon), summing to 35 min.", "Our DFT code, r²SCAN single point, 6 runs (spin-polarised): from 97 s (24 atoms, 600 k-points) to 10 min (72 atoms, 35 k-points, cell with vacuum) on 16 vCPUs, summing to 29 min.", "Together these used 20 vCPU-hours.", "These runs were for 3 cuts of its faces together."]}}